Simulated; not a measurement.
{"formula": "RhB", "space_group": "P6_3/mmc", "property": "electron–phonon coupling and superconductivity", "method": {"name": "Harmonic phonons and their coupling to the electrons by linear response in r²SCAN, without spin–orbit coupling, and then the isotropic Eliashberg equations, with an assumed μ* of 0.13, the conventional value (arXiv:cond-mat/9604124), which we take at the phonons' root mean square energy", "program": "dft", "known_error": "In our tests on 39 superconductors it gave 0.3 to 5.5 times the measured transition temperature, and typically 1.3 times, on 20 its λ was typically 1.5 times the value inferred from experiment, and a few metals that hardly superconduct, or don't, got transitions of up to 12 K."}, "notes": ["The mesh of phonons stands for a supercell 12 Å wide. The electrons' smearing of 0.4 eV, with which the phonons were calculated, can hide a weak charge-density wave. For the sums over the Fermi surface, the phonons and their coupling were interpolated onto a much denser mesh.", "With an eighth of the points on the mesh for the Fermi surface, λ comes out within 1%. The full mesh's density of states is within 3% of the converged one. The phonons' own mesh wasn't refined. At q = (0, 0, 0.5) and q = (0.5, 0, 0.5) in the reciprocal axes of the cell that is given, where a distortion would double the primitive cell, the phonons are merely interpolated, so an instability there could be missed.", "A transition temperature of zero means that none was found down to 0.1 K."], "caution": "The crystal's structure or ground state is in some doubt; see the notes after the results.", "values": {"electron_phonon_coupling_lambda": 0.16, "lambda_by_the_element_that_moves": {"Rh": 0.12, "B": 0.05}, "three_lowest_branches_share_of_lambda_percent": 52, "most_strongly_coupled_share_of_the_zone_that_gives_half_of_lambda_percent": 20, "superconducting_temperature_K": 0.0, "superconducting_temperature_at_other_mu_star_K": {"0.10": 0, "0.16": 0}, "superconducting_temperature_anisotropic_K": 0.0, "sommerfeld_coefficient_with_phonon_enhancement_mJ_per_K2_per_mol_of_formula_units": 0.69, "states_of_both_spins_at_fermi_level_per_eV_per_atom": 0.13, "plasma_energy_eV": 4.8, "root_mean_square_fermi_speed_1e6_m_per_s": 0.84, "coupling_weighted_logarithmic_mean_phonon_energy_meV": 24, "coupling_weighted_root_mean_square_phonon_energy_meV": 37, "lambda_times_mean_square_phonon_energy_meV2": 230, "phonon_energy_below_which_half_of_lambda_lies_meV": 22, "highest_phonon_energy_meV": 83}, "structure": {"cell": {"a": 3.361, "c": 4.129}, "sites": [["Rh", "2c", "1/3", "2/3", 0.25], ["B", "2a", 0, 0, 0]], "relaxed_in": "r²SCAN", "starting_structure": "a calculated one from the Materials Project"}, "ground_state": {"method": "r²SCAN", "program": "dft", "energy_above_hull_meV_per_atom": 0, "magnetic_order": "none"}, "notes_on_the_results": {"notes": ["The remaining notes are on the crystal's structure and ground state.", "Learned potentials relaxed some other structures of this formula and put them higher, and DFT didn't calculate them, so one may still be lower."]}, "run_times": {"this_property": ["r²SCAN single point (4 atoms, 294 k-points): 4 s on 4 vCPUs (AMD EPYC).", "r²SCAN relaxation (4 atoms, 1,089 k-points, 4 steps): 7 s on 4 vCPUs (AMD EPYC).", "r²SCAN relaxation (4 atoms, 6,400 k-points, 4 steps): 6 s on 16 vCPUs (AMD EPYC).", "r²SCAN DFPT electron–phonon coupling with its ground state, Boltzmann resistivity and Eliashberg equations (4 atoms, 1,296 k-points, 48-point q-mesh, 24,576-point fine k- and q-mesh): 3.2 min on 16 vCPUs (AMD EPYC).", "Together these used 54 vCPU-minutes."]}}